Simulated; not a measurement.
{"formula": "Ba2UNpO6", "space_group": "P-1", "property": "relaxed structure and formation energy", "method": {"name": "r²SCAN+U (U = 1 eV on uranium)", "program": "dft", "known_error": "On oxides and halides of Ce and uranium in our tests, it missed measured formation enthalpies by 0.04 eV per atom on average."}, "notes": ["A learned potential took the relaxation's first steps, and DFT finished it. No distortion of lower symmetry was looked for, except any that an order of spins or orbitals brings, so the crystal may be unstable against one.", "The values with spin–orbit coupling rest on a further run, with no atom moved and the spins started along c. All the others leave it out.", "The hull is built from a list of measured and predicted phases of these elements, in the same method. Most of those were relaxed by a learned potential and then loosely by DFT, which in a few left the potential's cell as it was.", "The energies of the metals with a U, and of O₂, F₂ and Cl₂, each have a shift that is fitted to measured formation enthalpies.", "A label such as O1 counts that element's sites, in the structure's order.", "The crystal's structure is within 0.1 Å of space group C2/m.", "A partly filled 5f shell has several states in r²SCAN, and a calculation can end in one that is up to 0.1 eV per atom above the lowest, with another gap and another ranking of the magnetic orders.", "The moments on uranium and neptunium are the spins alone, without the orbital moment, which opposes the spin and is usually as large or larger. The real moments on uranium and neptunium, and their order, may be quite different, or they may vanish.", "Uranium and neptunium have no stable isotopes, so this crystal is radioactive.", "The formation energy isn't corrected for spin–orbit coupling.", "With spin–orbit coupling a gap in r²SCAN+U is usually too narrow, so it needn't be nearer the real one than the gap without.", "r²SCAN+U can choose the wrong magnetic order, or give one to a crystal that really has none."], "caution": "Some of these results are doubtful; see the notes after them.", "structure": {"cell": {"a": 6.216, "b": 6.222, "c": 6.242, "alpha": 60.24, "beta": 60.25, "gamma": 60.61}, "sites": [["Ba", "2i", 0.259, 0.24, 0.2533], ["U", "1a", 0, 0, 0], ["Np", "1h", 0.5, 0.5, 0.5], ["O", "2i", 0.1681, 0.3349, 0.7417], ["O", "2i", 0.29, 0.8013, 0.6984], ["O", "2i", 0.3021, 0.7922, 0.1989]], "relaxed_in": "r²SCAN+U (U = 1 eV on uranium)", "before_relaxation": {"source": "a calculated one from the Alexandria database", "space_group": "I4/m", "cell": {"a": 6.211, "c": 8.961}, "sites": [["Ba", "4d", 0, 0.5, 0.25], ["U", "2a", 0, 0, 0], ["Np", "2b", 0, 0, 0.5], ["O", "4e", 0, 0, 0.2466], ["O", "8h", 0.1931, 0.2994, 0]]}}, "values": {"formation_energy_eV_per_atom": -3.481, "energy_above_hull_meV_per_atom": 0, "band_gap_eV": 0.76, "gap_is_direct": true, "least_direct_gap_eV": 0.76, "density_g_per_cm3": 8.16, "volume_Å3_per_atom": 17.21, "magnetic_order": "ferromagnetic", "kind_of_order_is_decided_in_this_method": false, "net_moment_μB_per_formula_unit": 5.0, "band_gap_with_spin_orbit_eV": 0.61, "dimensions_of_bonding": 3, "is_polar": false, "nearest_neighbours_Å": {"Np–O": 2.24, "U–O": 2.25, "Ba–O": 2.67}, "neighbours": {"Ba": "11 O at 2.67 to 3.50 Å [1 more O at 3.60 Å]", "U": "6 O (4 at 2.25 and 2 at 2.27 Å) [UO₆ octahedron]", "Np": "6 O (2 at 2.24 and 4 at 2.25 Å) [NpO₆ octahedron]", "O1": "1 Np at 2.24 Å, 1 U at 2.27 Å and 3 Ba (1 at 2.67, 1 at 3.12 and 1 at 3.23 Å)", "O2": "1 Np at 2.25 Å, 1 U at 2.25 Å and 4 Ba (2 at 2.77 to 2.84 and 2 at 3.40 to 3.50 Å)", "O3": "1 Np at 2.25 Å, 1 U at 2.25 Å and 4 Ba (2 at 2.80 to 2.84 and 2 at 3.41 to 3.47 Å)"}, "shortest_distances_of_other_pairs_Å": {"Ba–Np": 3.78, "Ba–U": 3.78}, "lowest_mixture_of_other_formulas": [{"formula": "BaNpO3", "space_group": "Pnma", "share_of_atoms": 0.5, "formation_energy_eV_per_atom": -3.522, "structure_is_by_analogy": true}, {"formula": "BaUO3", "space_group": "Pnma", "share_of_atoms": 0.5, "formation_energy_eV_per_atom": -3.439, "structure_is_from": "the Materials Project"}], "energy_above_that_mixture_meV_per_atom": -1}, "notes_on_the_results": {"notes": ["The crystal's relaxation moved far from the starting structure.", "The crystal's relaxation began in space group I4/m with 10 atoms in the primitive cell, and didn't keep that symmetry.", "Through its 11 O, Ba shares faces with 4 Ba, 3 U and 3 Np, edges with 2 Ba, 1 U and 1 Np, and corners with 10 Ba. Through its 6 O, U shares faces with 6 Ba, edges with 2 Ba, and corners with 6 Np. Through its 6 O, Np shares faces with 6 Ba, edges with 2 Ba, and corners with 6 U.", "The formation energy is relative to bcc Ba, uranium's fitted energy, α-Np and O₂'s fitted energy.", "No other structure of this formula was found to lie lower.", "The magnetic order is undecided, since the lowest states are too close to rank with confidence.", "The gap depends on the order: in r²SCAN+U and on the same k-points, another state, with opposed spins and no net moment, has a gap that is 0.28 eV wider.", "Occupations of the f shells' natural orbitals, out of 1 for each spin, with U = 1 eV on uranium: U, majority 0.99, 0.98, 0.14 × 2, 0.09, 0.05 × 2 and minority 0.10 × 3, 0.05, 0.04, 0.03, 0.00. These 5f orbitals are found without spin–orbit coupling, which would mix them, so the real states are combinations of them.", "The electrons with a U may settle in several states, and this is the lowest that a search found in this cell. The orbitals with a U have less symmetry than the starting structure, and the atoms were free to follow. An order of f orbitals can distort a crystal far more here than it really does.", "The band gap is direct, at Γ. Both edges of the gap belong to the majority spin. r²SCAN puts the filled 5f levels of neptunium too high and the empty ones too low, so the real gap may be much wider than r²SCAN's, as it was by 1.5 to 2 eV in our tests of three dioxides.", "Spin–orbit coupling changes the gap by at most a third, and on average narrows the direct gaps by under a third of the least one, so the bands are taken not to be inverted by it."]}, "run_times": {"relaxation_and_ground_state": ["The learned potential PET-OMat, first guess at the structure, which DFT may not use (10 atoms): 10 s on 4 vCPUs (AMD EPYC).", "r²SCAN+U single point, 11 runs (10 atoms): from 48 s (3×3×3 k-mesh, spin-polarised, light settings) to 7.6 min (60 k-points, spin-polarised) on 4 vCPUs (Intel Xeon), summing to 36 min.", "r²SCAN+U single point, 20 runs (spin-polarised): from 23 s (10 atoms, 5×5×5 k-mesh, light settings) to 4.7 min (20 atoms, 72 k-points, light settings) on 16 vCPUs, summing to 32 min.", "r²SCAN+U search for the lowest filling of the orbitals, 3 runs (10 atoms, spin-polarised, light settings): from 45 s (3×3×3 k-mesh) to 4.3 min (16 k-points) on 4 vCPUs (Intel Xeon), summing to 6.7 min.", "r²SCAN+U relaxation, 5 runs (10 atoms, spin-polarised): from 93 s (5×5×5 k-mesh, 8 steps) to 7.3 min (5×5×5 k-mesh, 17 steps) on 16 vCPUs, summing to 17 min.", "r²SCAN+U single point with band energies, 2 runs (10 atoms, 210 k-points, spin-polarised): 54 s (bands at 421 k-points) and 87 s (bands at 7 k-points) on 16 vCPUs.", "r²SCAN+U single point with band energies (10 atoms, 4×4×4 k-mesh, bands at 13 k-points, spin-polarised): 2.5 min on 4 vCPUs (Intel Xeon).", "r²SCAN+U+SOC single point with band energies, 2 runs (10 atoms, 4×4×4 k-mesh): 69 s (bands at 13 k-points) and 1.8 min (with a search for the band edges over many further k-points) on 16 vCPUs (AMD EPYC).", "Together these used 17 vCPU-hours."]}}